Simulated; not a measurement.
{"formula": "Zn3MoN4", "space_group": "Pmn2_1", "property": "barrier to an ion's migration", "of": {"ion": "Zn", "charge": 2, "mechanism": "vacancy", "path": "the easiest"}, "method": {"name": "r²SCAN in a supercell, on paths from nudged elastic bands in the learned potential PET-MAD", "program": "The DFT code, with UPET 0.3.1 and ASE 3.30 for the paths", "known_error": "For doubly charged ions in crystals without moments we have compared only four barriers with measurements, which plain r²SCAN missed by 0.1 to 0.3 eV, three of them too low."}, "notes": ["The barrier is the least energy, above the lowest form of one isolated vacancy, at which the hops that were found join into an endless path. The energy to make the vacancy, its binding to other defects, and zero-point motion are left out.", "The supercell has 64 atoms and repeats every 10.1 Å, with the crystal's lattice held. The vacancy is made by removing Zn²⁺, against a uniform background charge, so no polaron goes with it.", "The potential's own figures and the size corrections come from structures that the learned potential PET-MAD relaxed and DFT didn't. The potential was trained on r²SCAN, and has no notion of charge.", "Each energy has its own size correction, for the strain between the defect and its periodic copies, which the potential finds in a cell of 256 atoms. By a sum over point charges, the charge's interaction with its copies makes the barrier too high by about 0.8 eV divided by the static permittivity, which wasn't calculated.", "An element's sites are numbered in the order in which the structure lists them.", "The search follows a limited number of forms and hops, and can miss a lower path.", "Fixed settings of the search for hops, unless a run says otherwise: BFGS relaxes the defect's forms to 0.015 eV/Å or for 150 steps, whichever comes first. Each hop is first relaxed halfway along, in up to 5 of the roomiest ways past the atoms in between. Only hops that may bear on a barrier, and a few more, get a band, by one of those ways. Another way gets one only if its middle lies below that band's top, so a lower way can be missed. A band starts with 5 to 9 images between its ends, and has springs of 1 eV/Å² and the improved tangent. FIRE moves it to 0.3 eV/Å or for 25 steps, and then, with its top image climbing and looser limits for the others, to 0.04 eV/Å or for 80 steps. A band that passes a resting place is split there. A top image that hasn't settled is then moved on its own, by BFGS. A hop is given up if its ends relax to other places, if over 0.12 eV/Å is left on its top image, or if an atom jumps over 2.2 Å between images. In a larger cell BFGS relaxes each form and saddle to 0.01 eV/Å or for 110 steps, with a saddle kept from moving along its unstable mode, or along its band if none is found. It counts as lost there if its fastest atom's distance to one of its 4 nearest neighbours changes by over 0.3 Å. Any band still running 120 minutes into the search is stopped, and so is any relaxation at 180 minutes.", "Fixed settings of the denser bands in PET-MAD: up to 12 hops that still have no saddle, and may decide the easiest path or the barrier that was asked for, get such bands from two starts, and keep the lower. Those have 7 to 35 images between their ends, whatever number the run has set, and springs of 5 eV/Å². FIRE moves them whole for up to 250 steps, and only then do their top images climb, by BFGS. They are given up 220 minutes into the search, and in this potential the search's other two limits on time are 180 minutes longer than usual.", "Fixed settings of DFT's correction of a hop: it takes up to 10 quasi-Newton steps, which start from the potential's force constants and move no atom over 0.2 Å. They end once the next is predicted to change the energy by under 0.02 eV, or 0.06 after the last that is allowed, and that change is added. A saddle whose first forces reach 0.15 eV/Å (rms) is also tested by a step off it, if any step is left.", "The remaining notes are on the crystal's structure and ground state.", "The gap in r²SCAN is typically 20 to 30% too narrow, by our tests."], "values": {"barrier_eV": 1.22, "path_crosses_the_crystal": "along c", "hops_calculated_in_DFT": [{"between": "Zn1 and Zn2", "length_Å": 3.24, "saddle_above_the_lowest_form_eV": 1.14}, {"between": "Zn1 and Zn2", "length_Å": 3.23, "saddle_above_the_lowest_form_eV": 1.22}, {"between": "Zn2 and Zn2", "length_Å": 3.25, "saddle_above_the_lowest_form_eV": 1.29}, {"between": "Zn1 and Zn2", "length_Å": 3.26, "direction": "along ⟨120⟩", "saddle_above_the_lowest_form_eV": 1.31}, {"between": "Zn1 and Zn2", "length_Å": 3.25, "direction": "along ⟨120⟩", "saddle_above_the_lowest_form_eV": 1.32}, {"between": "Zn2 and Zn2", "length_Å": 3.27, "direction": "along a", "saddle_above_the_lowest_form_eV": 1.37}], "energy_above_the_lowest_form_eV": {"Zn1": 0.0, "Zn2": 0.12}, "neighbours_of_the_moving_ion": {"at_the_limiting_saddle": "2 N at 1.82 to 1.88 Å, 1 more N at 2.59 Å and 1 Zn at 2.65 Å", "nearest_other_atom_there": "N at 2.75 Å", "nearest_N_there_had_they_not_moved": "1.58 to 1.81 Å", "nearest_N_when_it_is_on_its_lattice_site": "4 at 2.03 Å"}, "size_correction_in_the_barrier_eV": -0.03, "by_the_learned_potential_alone": {"barrier_eV": 1.12, "energies_along_the_limiting_hop_without_size_correction_eV": [0.0, 0.43, 0.96, 1.15, 0.73, 0.38, 0.07], "limiting_hop_bows_by_Å": 0.4}}, "structure": {"cell": {"a": 6.499, "b": 5.622, "c": 5.297}, "sites": [["Zn", "2a", 0, 0.1669, 0], ["Zn", "4b", 0.2486, 0.3323, 0.4989], ["Mo", "2a", 0, 0.8299, 0.5001], ["N", "2a", 0, 0.1429, 0.6163], ["N", "2a", 0, 0.8289, 0.1505], ["N", "4b", 0.2368, 0.6735, 0.6158]], "relaxed_in": "r²SCAN", "starting_structure": "a calculated one from the Materials Project"}, "ground_state": {"method": "r²SCAN", "program": "dft", "energy_above_hull_meV_per_atom": 0, "magnetic_order": "none"}, "notes_on_the_results": {"notes": ["As the potential relaxes it, without DFT, the vacancy is lowest at Zn1. It is 0.09 eV higher at Zn2.", "On the potential's vacancy and saddle, r²SCAN found forces of 0.10 eV/Å (rms). Relaxing them in r²SCAN moved atoms by up to 0.05 Å. That took 1 step for the vacancy and 1 step for the saddle.", "Of 11 candidate hops, the potential has a finished band for 7. With no correction for the cell's size, it has the limiting hop's top at 1.15 eV. The lowest hop that this calculation left to the potential is one from Zn2 to Zn2, of 3.23 Å along a, with its top at 1.54 eV. Those with no finished band include one from Zn2 to Zn2, of 4.60 Å, whose roughly relaxed middle lies at 3.09 eV.", "By the potential alone, on structures that it relaxed and with its size corrections, joining hops into one network in the ac plane takes 0.07 eV more than its own easiest path.", "Joining hops into one network in all three directions takes 1.32 eV, by a calculation that rests partly on structures which only the potential relaxed.", "In the supercell the potential has 1.15 eV for the saddle that limits its own easiest path, and on the same structures, with no atom moved, a second potential, PET-OMat, has 1.12 eV."]}, "run_times": {"this_property": ["The learned potential PET-MAD, relaxations and nudged elastic bands for a vacancy's hops, then single points of the smaller cell in PET-OMat (63 atoms, at least 7 paths, minima and saddles relaxed again with 255 atoms): 4.5 min on 16 vCPUs (AMD EPYC).", "The learned potential PET-MAD, finite-difference Hessian to precondition DFT's steps, 8 runs (63 atoms): 33 to 65 s each on 4 vCPUs (AMD EPYC), summing to 6.9 min.", "r²SCAN single point, 16 runs (63 atoms, 1 k-point, charged cell): 12 to 18 s each on 4 vCPUs (AMD EPYC), summing to 4.2 min.", "Together these used 1.9 vCPU-hours."]}}